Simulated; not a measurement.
{"series": "Asymmetric high-angle grain boundaries in TiSi (FeB type)", "what_changes": "the misorientation and the plane, drawn at random from those that fit a small cell, and not from a real film's", "about": "These values are gathered from the members' own records, and the series may have further members that aren't given here. A pair of members is compared in the methods that have both. The methods disagree on it if two put it in opposite orders, each by more than any stated margin, and it's otherwise too close to tell if one is within that margin. Signs are counted likewise. A percentage is null where the mean size is within the margin. Agreement between methods doesn't show that they're right.", "quantities": [{"quantity": "the specific resistance at 300 K, in fΩ m²", "methods_and_checks": ["Plane-wave DFT, of one flat boundary in a small repeat, which r²SCAN relaxed from learned potentials' proposals. A resistance is from the Landauer transmission, and leaves out the perfect crystals' ballistic one. We found no usable measurement of the resistance of a boundary or fault in such a compound. On elemental metals' clean boundaries this method missed its lab check, as in earlier studies, since real polycrystals resisted up to several times as much. These energies haven't been compared with measurements."], "members": [{"member": "asymmetric 42° boundary (0 0 -1)/(0 2 -3)", "note": "This conductor has so few channels that over a quarter find none across the boundary at the same wavevector of this repeat. A boundary with no short repeat may resist quite differently. In r²SCAN and PBEsol: a crystal's potential in the slab strays from its bulk's by over 0.15 eV somewhere, so the slab may be too short.", "r²SCAN": 8.18, "PBEsol": 7.84, "LAK": 8.59}, {"member": "asymmetric 51° boundary (7 -1 2)/(5 -3 -2)", "note": "Fewer than two of the independent searches ended on a form that r²SCAN puts within 0.03 J/m² of this one, so a lower one may well exist.", "r²SCAN": 6.05, "PBEsol": 5.74, "LAK": 6.17}, {"member": "asymmetric 56° boundary (5 -1 2)/(2 -1 -1)", "note": "Fewer than two of the independent searches ended on a form that r²SCAN puts within 0.03 J/m² of this one, so a lower one may well exist.", "r²SCAN": 6.0, "PBEsol": 5.67, "LAK": 6.19}, {"member": "asymmetric 78° boundary (1 -2 4)/(-1 0 1)", "note": "Fewer than two of the independent searches ended on a form that r²SCAN puts within 0.03 J/m² of this one, so a lower one may well exist.", "r²SCAN": 6.93, "PBEsol": 6.45, "LAK": 7.09}, {"member": "asymmetric 88° boundary (-3 -4 1)/(1 2 -1)", "note": "In r²SCAN another form, within 0.02 J/m² of this one, resists 6% more. In r²SCAN, PBEsol and LAK: a crystal's potential in the slab strays from its bulk's by over 0.15 eV somewhere, so the slab may be too short.", "r²SCAN": 5.95, "PBEsol": 5.77, "LAK": 6.05}, {"member": "asymmetric 93° boundary (-1 -1 0)/(1 4 -3)", "note": "Fewer than two of the independent searches ended on a form that r²SCAN puts within 0.03 J/m² of this one, so a lower one may well exist. In LAK: a crystal's potential in the slab strays from its bulk's by over 0.15 eV somewhere, so the slab may be too short.", "r²SCAN": 5.71, "PBEsol": 5.45, "LAK": 5.78}, {"member": "asymmetric 94° boundary (-1 -2 1)/(-3 -2 5)", "r²SCAN": 6.22, "PBEsol": 5.78, "LAK": 6.43}, {"member": "asymmetric 95° boundary (-1 -1 0)/(-1 0 1)", "note": "Atoms in the middle between the two boundaries lie up to 0.2 Å from the crystal's sites, so the junction is strained where it meets the perfect crystals, and a longer cell may give other values. In r²SCAN, PBEsol and LAK: a crystal's potential in the slab strays from its bulk's by over 0.15 eV somewhere, so the slab may be too short.", "r²SCAN": 5.84, "PBEsol": 5.54, "LAK": 5.94}], "agreement": {"margin": 0.3, "all methods": {"on_each_member's_sign": {"agree": 8, "disagree": 0}, "on_each_pair's_order": {"agree": 14, "disagree": 0, "too_close_to_tell": 14}}, "PBEsol against r²SCAN": {"on_each_member's_sign": {"agree": 8, "disagree": 0}, "on_each_pair's_order": {"agree": 14, "disagree": 0, "too_close_to_tell": 14}, "mean_difference": -0.33, "mean_absolute_difference_as_percent_of_the_mean_size": 5.2, "mean_absolute_difference_in_changes_between_members_as_percent_of_their_mean_size": 13.3}, "LAK against r²SCAN": {"on_each_member's_sign": {"agree": 8, "disagree": 0}, "on_each_pair's_order": {"agree": 16, "disagree": 0, "too_close_to_tell": 12}, "mean_difference": 0.17, "mean_absolute_difference_as_percent_of_the_mean_size": 2.7, "mean_absolute_difference_in_changes_between_members_as_percent_of_their_mean_size": 13.7}}}, {"quantity": "the energy, in J/m²", "methods_and_checks": ["Plane-wave DFT, of one flat boundary in a small repeat, which r²SCAN relaxed from learned potentials' proposals. A resistance is from the Landauer transmission, and leaves out the perfect crystals' ballistic one. We found no usable measurement of the resistance of a boundary or fault in such a compound. On elemental metals' clean boundaries this method missed its lab check, as in earlier studies, since real polycrystals resisted up to several times as much. These energies haven't been compared with measurements."], "members": [{"member": "asymmetric 42° boundary (0 0 -1)/(0 2 -3)", "note": "This conductor has so few channels that over a quarter find none across the boundary at the same wavevector of this repeat. A boundary with no short repeat may resist quite differently. In r²SCAN and PBEsol: a crystal's potential in the slab strays from its bulk's by over 0.15 eV somewhere, so the slab may be too short.", "r²SCAN": 1.57, "PBEsol": 1.52, "RPBE": 1.39}, {"member": "asymmetric 51° boundary (7 -1 2)/(5 -3 -2)", "note": "Fewer than two of the independent searches ended on a form that r²SCAN puts within 0.03 J/m² of this one, so a lower one may well exist.", "r²SCAN": 1.58, "PBEsol": 1.55, "RPBE": 1.39}, {"member": "asymmetric 56° boundary (5 -1 2)/(2 -1 -1)", "note": "Fewer than two of the independent searches ended on a form that r²SCAN puts within 0.03 J/m² of this one, so a lower one may well exist.", "r²SCAN": 1.59, "PBEsol": 1.58, "RPBE": 1.41}, {"member": "asymmetric 78° boundary (1 -2 4)/(-1 0 1)", "note": "Fewer than two of the independent searches ended on a form that r²SCAN puts within 0.03 J/m² of this one, so a lower one may well exist.", "r²SCAN": 1.54, "PBEsol": 1.5, "RPBE": 1.37}, {"member": "asymmetric 88° boundary (-3 -4 1)/(1 2 -1)", "note": "In r²SCAN another form, within 0.02 J/m² of this one, resists 6% more. In r²SCAN, PBEsol and LAK: a crystal's potential in the slab strays from its bulk's by over 0.15 eV somewhere, so the slab may be too short.", "r²SCAN": 1.35, "PBEsol": 1.32, "RPBE": 1.19}, {"member": "asymmetric 93° boundary (-1 -1 0)/(1 4 -3)", "note": "Fewer than two of the independent searches ended on a form that r²SCAN puts within 0.03 J/m² of this one, so a lower one may well exist. In LAK: a crystal's potential in the slab strays from its bulk's by over 0.15 eV somewhere, so the slab may be too short.", "r²SCAN": 1.53, "PBEsol": 1.48, "RPBE": 1.35}, {"member": "asymmetric 94° boundary (-1 -2 1)/(-3 -2 5)", "r²SCAN": 1.54, "PBEsol": 1.52, "RPBE": 1.36}, {"member": "asymmetric 95° boundary (-1 -1 0)/(-1 0 1)", "note": "Atoms in the middle between the two boundaries lie up to 0.2 Å from the crystal's sites, so the junction is strained where it meets the perfect crystals, and a longer cell may give other values. In r²SCAN, PBEsol and LAK: a crystal's potential in the slab strays from its bulk's by over 0.15 eV somewhere, so the slab may be too short.", "r²SCAN": 1.62, "PBEsol": 1.56, "RPBE": 1.42}], "agreement": {"margin": 0.03, "all methods": {"on_each_member's_sign": {"agree": 8, "disagree": 0}, "on_each_pair's_order": {"agree": 15, "disagree": 0, "too_close_to_tell": 13}}, "PBEsol against r²SCAN": {"on_each_member's_sign": {"agree": 8, "disagree": 0}, "on_each_pair's_order": {"agree": 17, "disagree": 0, "too_close_to_tell": 11}, "mean_difference": -0.0363, "mean_absolute_difference_as_percent_of_the_mean_size": 2.4, "mean_absolute_difference_in_changes_between_members_as_percent_of_their_mean_size": 24.4}, "RPBE against r²SCAN": {"on_each_member's_sign": {"agree": 8, "disagree": 0}, "on_each_pair's_order": {"agree": 15, "disagree": 0, "too_close_to_tell": 13}, "mean_difference": -0.18, "mean_absolute_difference_as_percent_of_the_mean_size": 11.7, "mean_absolute_difference_in_changes_between_members_as_percent_of_their_mean_size": 16.2}}}]}